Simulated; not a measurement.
{"formula": "Ag2Cu2F7", "space_group": "Fd-3m", "property": "band gap", "method": {"name": "HSE06, without phonons or spin–orbit coupling", "program": "dft", "known_error": "In our tests HSE06 and r²SCAN disagreed on which magnets are half-metals, as on Co₂MnSi and Co₂FeSi, and we have no test of one spin's gap against measurement."}, "notes": ["HSE06 exaggerates a metal's splitting of the spins, and can make a half-metal of one that really has no such gap, or no moments.", "The calculation keeps the crystal's symmetry, so it could miss a gap that needs orbitals or charges to order, or atoms to pair.", "The remaining notes are on the crystal's structure and ground state.", "Without a U, r²SCAN can turn an insulating oxide or halide with moments into a metal.", "r²SCAN can give a metal moments that are too large, or that the real one lacks, and can choose the wrong order."], "caution": "Some of these results are doubtful; see the notes after them.", "values": {"band_gap_eV": 0.0, "gap_of_one_spin_eV": 4.24}, "structure": {"origin_choice": 2, "cell": {"a": 10.357}, "sites": [["Ag", "16c", 0, 0, 0], ["Cu", "16d", 0.5, 0.5, 0.5], ["F", "8a", 0.125, 0.125, 0.125], ["F", "48f", 0.4317, 0.125, 0.125]], "relaxed_in": "r²SCAN", "starting_structure": "a calculated one from the Alexandria database"}, "ground_state": {"method": "r²SCAN", "program": "dft", "energy_above_hull_meV_per_atom": 0, "band_gap_eV": 0.0, "magnetic_order": "ferromagnetic"}, "notes_on_the_results": {"notes": ["It is a half-metal in HSE06: the majority spin has a gap of 4.24 eV, with the Fermi level about 0.7 eV above the gap's lower edge.", "HSE06's state is the lower of two that were found with the d or f orbitals filled differently, by 46 meV per atom.", "In r²SCAN it is a half-metal too."]}, "run_times": {"this_property": ["HSE06 single point with band energies (22 atoms, 4×4×4 k-mesh, bands at 2 k-points, spin-polarised): 6.0 min on 16 vCPUs (AMD EPYC).", "HSE06 single point with band energies (22 atoms, 4×4×4 k-mesh, bands at 2 k-points, spin-polarised): 7.5 min on 32 vCPUs (AMD EPYC).", "PBEsol+U single point, 3 runs (22 atoms, 2×2×2 k-mesh, spin-polarised): 15 s each on 4 vCPUs (AMD EPYC), summing to 45 s.", "PBEsol+U search for the lowest filling of the orbitals (22 atoms, 2×2×2 k-mesh, spin-polarised, light settings): 6.0 min on 4 vCPUs (AMD EPYC).", "PBEsol+U single point, 3 runs (22 atoms, 2×2×2 k-mesh, spin-polarised): 15 to 22 s each on 4 vCPUs (AMD EPYC), summing to 57 s.", "Together these used 6.1 vCPU-hours."]}}